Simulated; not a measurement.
{"formula": "CdZn2Te3", "space_group": "Cc", "property": "Seebeck coefficient against doping and temperature", "of": {"carriers": "holes"}, "method": {"name": "Boltzmann equation at a constant relaxation time, on HSE06's bands with spin–orbit coupling, as our own script fitted them to its levels and r²SCAN's", "program": "The DFT code and BoltzTraP2 26.3.1", "known_error": "In our only tests with gaps over 1 eV in r²SCAN, on three oxides and TiCoSb, whose gaps reach 2.2 eV, it fell short of all 14 measured coefficients, typically by a third."}, "notes": ["BoltzTraP2 interpolated the bands from 252 k-points that symmetry leaves distinct, and misses further points near the edges by about 1 meV.", "Each mass is that of one parabolic band with as many holes and the same conductivity or Seebeck coefficient.", "The values without an axis are for grains of all orientations side by side. In so low a symmetry the axes are the conductivity's principal ones, which are found anew at each doping and temperature.", "While one sign of carrier conducts, the coefficient depends on how the relaxation time changes with energy, and not on its length. The second set of values has scattering in proportion to the density of states, which in doped crystals missed measurements by more, nearly always falling short, and sometimes had the wrong sign.", "The highest power factor is sought among the dopings of 10¹⁷ to 10²¹ per cm³ that give the coefficient the carriers' own sign, and leave the Fermi level within 0.5 eV of the gap.", "Doping only moves the Fermi level in the static crystal's bands, which is crude at 10²¹ per cm³. Phonon drag and polarons are left out, and whether the crystal can be so doped or so heated isn't calculated.", "The remaining notes are on the crystal's structure and ground state.", "The gap in r²SCAN+rVV10 is typically 20 to 30% too narrow, by our tests.", "With spin–orbit coupling a gap in r²SCAN+rVV10 is usually too narrow, so it needn't be nearer the real one than the gap without."], "caution": "Some of these results are doubtful; see the notes after them.", "values": {"net_doping_per_cm3": [1e+18, 1e+19, 1e+20, 1e+21], "seebeck_coefficient_microvolt_per_K": {"300 K": [461, 266, 100, 28], "600 K": [552, 355, 171, 54], "900 K": [608, 411, 221, 78]}, "seebeck_coefficient_with_scattering_by_density_of_states_microvolt_per_K": {"300 K": [404, 216, 65, 10], "600 K": [496, 300, 121, 19], "900 K": [548, 351, 163, 30]}, "seebeck_coefficient_by_axis_microvolt_per_K": {"best conducting": {"300 K": [457, 263, 99, 30], "600 K": [550, 353, 170, 55], "900 K": [608, 410, 221, 79]}, "second": {"300 K": [462, 267, 100, 28], "600 K": [552, 356, 171, 57], "900 K": [609, 412, 222, 82]}, "third": {"300 K": [465, 269, 100, 26], "600 K": [553, 356, 171, 51], "900 K": [607, 410, 219, 73]}}, "conductivity_over_relaxation_time_1e18_per_ohm_m_s": {"300 K": [0.057, 0.57, 5.5, 43], "600 K": [0.054, 0.54, 5.2, 42], "900 K": [0.051, 0.51, 5.0, 40]}, "conductivity_over_relaxation_time_by_axis_1e18_per_ohm_m_s": {"best conducting": {"300 K": [0.059, 0.58, 5.6, 44], "600 K": [0.055, 0.55, 5.3, 43], "900 K": [0.052, 0.51, 5.0, 41]}, "second": {"300 K": [0.056, 0.56, 5.5, 42], "600 K": [0.054, 0.54, 5.2, 42], "900 K": [0.051, 0.51, 5.0, 41]}, "third": {"300 K": [0.055, 0.56, 5.5, 41], "600 K": [0.054, 0.54, 5.2, 40], "900 K": [0.051, 0.51, 4.9, 39]}}, "undoped_seebeck_coefficient_microvolt_per_K": {"900 K": -580}, "undoped_seebeck_coefficient_with_scattering_by_density_of_states_microvolt_per_K": {"900 K": -948}, "undoped_seebeck_coefficient_by_axis_microvolt_per_K": {"best conducting": {"900 K": -584}, "second": {"900 K": -584}, "third": {"900 K": -573}}, "undoped_conductivity_over_relaxation_time_1e18_per_ohm_m_s": {"900 K": 9.1e-05}, "undoped_conductivity_over_relaxation_time_by_axis_1e18_per_ohm_m_s": {"best conducting": {"900 K": 9.2e-05}, "second": {"900 K": 9.1e-05}, "third": {"900 K": 9e-05}}, "undoped_carriers_of_each_sign_per_cm3": {"900 K": 360000000000000.0}, "fermi_level_below_the_valence_band_top_eV": {"300 K": [-0.07, 0.0, 0.1, 0.4], "600 K": [-0.2, -0.08, 0.07, 0.39], "900 K": [-0.35, -0.17, 0.03, 0.37]}, "conductivity_mass_in_electron_masses": {"300 K": [0.5, 0.5, 0.51, 0.66], "600 K": [0.52, 0.52, 0.54, 0.68], "900 K": [0.55, 0.55, 0.57, 0.7]}, "seebeck_mass_in_electron_masses": {"300 K": [0.78, 0.78, 0.77, 0.94], "600 K": [0.79, 0.79, 0.8, 0.92], "900 K": [0.81, 0.81, 0.82, 0.9]}, "highest_power_factor_over_relaxation_time_1e10_W_per_m_K2_s": {"300 K": 5.8, "600 K": 16, "900 K": 29}, "doping_at_that_power_factor_per_cm3": {"300 K": 6e+19, "600 K": 2e+20, "900 K": 4e+20}, "seebeck_coefficient_at_that_power_factor_microvolt_per_K": {"300 K": 135, "600 K": 132, "900 K": 133}, "gap_of_these_bands_eV": 1.71}, "structure": {"cell": {"a": 7.614, "b": 13.23, "c": 7.596, "beta": 109.18}, "sites": [["Cd", "4a", 0, 0.086, 0], ["Zn", "4a", 0.0006, 0.4169, 0.0019], ["Zn", "4a", 0.0008, 0.2542, 0.5026], ["Te", "4a", 0.1092, 0.4183, 0.3699], ["Te", "4a", 0.133, 0.2598, 0.8716], ["Te", "4a", 0.1357, 0.0927, 0.3904]], "relaxed_in": "r²SCAN+rVV10", "starting_structure": "a calculated one from the Alexandria database"}, "ground_state": {"method": "r²SCAN+rVV10", "program": "dft", "energy_above_hull_meV_per_atom": 5, "magnetic_order": "none"}, "notes_on_the_results": {"notes": ["The bands are r²SCAN's, corrected by a fit to HSE06's own levels at 38 k-points. Near the edges the fit misses a point that is left out of it by about 2 meV, on average.", "The bands have a gap of 1.71 eV, against a gap of 1.33 eV in r²SCAN with spin–orbit coupling.", "Within 0.3 eV of their top, the valence bands have maxima at Γ (one valley, shared by 2 bands).", "The undoped values hang on the gap, and the coefficient above all on the assumption that electrons and holes have the same relaxation time. At 900 K they hold only for a perfect crystal, since a real one's defects can outnumber so few carriers. At 900 K the coefficient can be tens of μV/K off, since the sums count no state over 18 kT from the Fermi level. At 300 and 600 K the gap is too wide for the sums to give them."]}, "run_times": {"this_property": ["r²SCAN single point, 2 runs (12 atoms): 14 s (3×3×3 k-mesh) and 1.9 min (5×5×5 k-mesh) on 4 vCPUs.", "r²SCAN single point with band energies (12 atoms, 3×3×3 k-mesh, bands at 72 k-points): 14 s on 16 vCPUs (AMD EPYC).", "r²SCAN single point with band energies (12 atoms, 3×3×3 k-mesh, bands at 5 k-points): 17 s on 4 vCPUs (Intel Xeon Platinum 8488C).", "r²SCAN+SOC single point with band energies, 7 runs (12 atoms, 3×3×3 k-mesh): from 18 s (bands at 8 k-points) to 72 s (bands at 80 k-points) on 16 vCPUs (AMD EPYC), summing to 5.1 min.", "Gaussian-process model of a hybrid's correction to the bands, 3 runs: 2 s each on 4 vCPUs (AMD EPYC), summing to 6 s.", "HSE06+SOC single point with band energies, 5 runs (12 atoms, 18 k-points, bands at 6 k-points, light settings): 1.9 to 2.4 min each on 32 vCPUs (AMD EPYC), summing to 11 min.", "BoltzTraP2, band interpolation and Boltzmann transport (12 atoms, 14 bands, 252 irreducible k-points): 21 s on 4 vCPUs (AMD EPYC).", "BoltzTraP2, band interpolation and search for valleys (12 atoms, 14 bands, 252 irreducible k-points): 12 s on 4 vCPUs (AMD EPYC).", "Together these used 7.4 vCPU-hours."]}}